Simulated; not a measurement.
{"pair": "Ga–Sn", "atomic_numbers": [31, 50], "series": ["Short-range repulsion between Ga and another atom", "Short-range repulsion between Sn and another atom"], "about": "The energy of two neutral atoms as they're pushed together, over that of the separate atoms in the same method. It sets how an ion scatters and slows in plasma etching, sputtering and implantation. Each value is that of the lowest electronic state found with the nuclei at rest. A real collision can be too fast to stay in that state, and can eject electrons, and in a solid the neighbours change the last few eV.", "method": "All-electron calculations in PySCF, spin-unrestricted, with scalar relativity (spin-free X2C), Gaussian nuclei, density fitting and no spin–orbit coupling. The basis is Dyall's uncontracted all-electron triple-zeta one, to which we added even-tempered diffuse functions, and d and f functions in its gaps. It has no counterpoise correction. Of the functionals, r²SCAN is the main one, and only ωB97M-V has a term for dispersion.", "search": "At each distance r²SCAN searched the spins and the numbers of filled σ, π, δ and φ orbitals, in the like double-zeta basis, with real orbitals and the symmetry C2v. It moved one electron at a time, tried the neighbouring distances' configurations and orbitals, and tried opposite spins on the two atoms. The other methods ranked up to twelve of its configurations within 2 eV of its lowest, in that basis. Its own lowest few and each of theirs were then run in the triple-zeta basis, where each method gives its lowest. They all start from r²SCAN's orbitals, so they can miss a state that it puts higher or lacks, as where Hartree–Fock would part the two spins further, or slide into another of the same symmetry. No solution's stability was tested, so one may be a saddle point, and too high. For each free atom, up to eight within 2 eV were run in every method. A d-block atom was also run from every high-spin filling of its s and d orbitals, and of their hybrids. Under about 100 eV, Hartree–Fock then made a like search of its own for the pair, and gives the lower of its two results. MP2 and CCSD(T) weren't run on that search's states.", "correlated_methods": "CCSD(T) is unrestricted MP2 in the triple-zeta basis, plus the difference between CCSD(T) and MP2 in the double-zeta one, without its highest empty orbitals. For the pair it's the lowest over the configurations that are lowest in r²SCAN, ωB97M-V or MP2. A run with an amplitude over 0.6 has broken down, and isn't counted, for the pair or for an atom. CCSD(T) also needs the same Hartree–Fock determinant in both bases. So under 100 eV it isn't given where a jump in the difference between their MP2 correlation energies suggests otherwise, as at about 0.2% of points. MP2 and CCSD(T) correlate the outer 27 of the 81 electrons, and are given only at distances where a gap still lies between those and the rest. In MP2 tests of four heavy pairs that freeze shallow shells, that raised the repulsion by up to 4% at 20 to 110 eV, and by up to 16% at a few eV.", "formulas": "ZBL, Kr–C and Molière aren't calculations of this pair. They're the general screened Coulomb formulas that simulators of sputtering and implantation use, with the last two on Firsov's screening length, as in SDTrimSP's manual (Mutzke et al., report IPP 2019-02).", "numerical_checks": "A sample of 89 pairs was searched again, about twice as widely. Atoms with open d shells are the hardest to search, and there is one such atom in 39 of those pairs, and two in 14. Of the sample's 1845 distances, the second search was over 0.05 eV lower at 5 (at worst by 0.08 eV, for Mg–La at 2.2 Å, or 4% of its energy of 2.11 eV), and the first at 4 (at worst by 0.12 eV, for Br–Zr at 2 Å, or 7.1% of its energy of -1.67 eV). At 24 test geometries of 12 pairs, a much finer grid, exact integrals on the same density, and dropping fewer nearly dependent functions each moved r²SCAN's repulsion by at most 0.004 eV, and at most 0.7%.", "lab_check": "This sort of pair hasn't been checked against measurements, which we have only for pairs of noble gases. Pairs of noble gases missed our check against 26 curves of 14 pairs, which were fitted to the scattering of fast beams between 1954 and 1974, and mostly come from one review (Leonas, Sov. Phys. Usp. 15, 266 (1973)). At the middles of those curves, from 0.4 to 78 eV, r²SCAN's closest approach is off by a mean 5.4% (the mark was 5%, the signed mean is +3.7% and the worst 13%), CCSD(T)'s by 5.4% and the ZBL formula's by 9.7%. In its changes between pairs, of a mean 0.61 Å, r²SCAN is off by 21% (the mark was a third), with the right sign in 219 of the 222 over 0.1 Å.", "free_atoms_in_r²SCAN": {"Ga": {"spin": 1, "highest_filled_level_eV": -3.18}, "Sn": {"spin": 2, "highest_filled_level_eV": -4.41}}, "energies_eV": [{"distance_Å": 0.3, "r²SCAN": 9485.3, "LDA": 9460.4, "PBE0": 9480.3, "ωB97M-V": 9485.5, "Hartree–Fock": 9498.6, "ZBL": 9687.8, "Kr–C": 9296.9, "Molière": 9815.1}, {"distance_Å": 0.35, "r²SCAN": 6364.9, "LDA": 6345.3, "PBE0": 6360.7, "ωB97M-V": 6365.6, "Hartree–Fock": 6374.2, "ZBL": 6503.9, "Kr–C": 6241.5, "Molière": 6886.2}, {"distance_Å": 0.4, "r²SCAN": 4480.2, "LDA": 4464.0, "PBE0": 4477.3, "ωB97M-V": 4481.1, "Hartree–Fock": 4489.9, "ZBL": 4518.4, "Kr–C": 4325.6, "Molière": 4983.7}, {"distance_Å": 0.45, "r²SCAN": 3190.3, "LDA": 3177.7, "PBE0": 3188.0, "ωB97M-V": 3191.3, "Hartree–Fock": 3197.2, "ZBL": 3226.3, "Kr–C": 3075.7, "Molière": 3687.6}, {"distance_Å": 0.5, "r²SCAN": 2269.0, "LDA": 2259.1, "PBE0": 2267.3, "ωB97M-V": 2270.1, "Hartree–Fock": 2273.7, "ZBL": 2355.7, "Kr–C": 2233.9, "Molière": 2773.5}, {"distance_Å": 0.6, "r²SCAN": 1233.3, "LDA": 1226.4, "PBE0": 1232.7, "ωB97M-V": 1234.6, "Hartree–Fock": 1237.5, "ZBL": 1323.2, "Kr–C": 1240.3, "Molière": 1623.9}, {"distance_Å": 0.7, "r²SCAN": 729.3, "LDA": 723.9, "PBE0": 729.2, "ωB97M-V": 730.7, "Hartree–Fock": 734.0, "ZBL": 783.3, "Kr–C": 725.9, "Molière": 981.5}, {"distance_Å": 0.8, "r²SCAN": 449.7, "LDA": 445.2, "PBE0": 449.9, "ωB97M-V": 451.2, "Hartree–Fock": 455.5, "MP2": 451.6, "CCSD(T)": 452.5, "ZBL": 482.1, "Kr–C": 441.7, "Molière": 606.3}, {"distance_Å": 0.9, "r²SCAN": 279.0, "LDA": 275.2, "PBE0": 279.4, "ωB97M-V": 280.4, "Hartree–Fock": 284.7, "MP2": 279.8, "CCSD(T)": 281.0, "ZBL": 305.9, "Kr–C": 276.6, "Molière": 380.7}, {"distance_Å": 1.0, "r²SCAN": 171.8, "LDA": 168.9, "PBE0": 172.2, "ωB97M-V": 172.9, "Hartree–Fock": 175.9, "MP2": 171.9, "CCSD(T)": 172.8, "ZBL": 199.0, "Kr–C": 177.0, "Molière": 242.0}, {"distance_Å": 1.1, "r²SCAN": 106.6, "LDA": 104.3, "PBE0": 107.1, "ωB97M-V": 107.6, "Hartree–Fock": 110.0, "MP2": 106.4, "CCSD(T)": 107.2, "ZBL": 132.3, "Kr–C": 115.1, "Molière": 155.4}, {"distance_Å": 1.2, "r²SCAN": 67.09, "LDA": 65.22, "PBE0": 67.61, "ωB97M-V": 67.98, "Hartree–Fock": 70.08, "MP2": 66.78, "CCSD(T)": 67.47, "ZBL": 89.72, "Kr–C": 75.84, "Molière": 100.7}, {"distance_Å": 1.3, "r²SCAN": 42.76, "LDA": 41.15, "PBE0": 43.28, "ωB97M-V": 43.58, "Hartree–Fock": 45.59, "MP2": 42.48, "CCSD(T)": 43.11, "ZBL": 61.9, "Kr–C": 50.45, "Molière": 65.65}, {"distance_Å": 1.4, "r²SCAN": 27.41, "LDA": 25.97, "PBE0": 27.9, "ωB97M-V": 28.16, "Hartree–Fock": 30.18, "MP2": 27.17, "CCSD(T)": 27.75, "ZBL": 43.39, "Kr–C": 33.82, "Molière": 43.07}, {"distance_Å": 1.5, "r²SCAN": 17.49, "LDA": 16.18, "PBE0": 17.95, "ωB97M-V": 18.18, "Hartree–Fock": 20.2, "MP2": 17.3, "CCSD(T)": 17.84, "ZBL": 30.87, "Kr–C": 22.82, "Molière": 28.4}, {"distance_Å": 1.6, "r²SCAN": 10.95, "LDA": 9.742, "PBE0": 11.37, "ωB97M-V": 11.59, "Hartree–Fock": 13.59, "MP2": 10.9, "CCSD(T)": 11.31, "ZBL": 22.26, "Kr–C": 15.48, "Molière": 18.81}, {"distance_Å": 1.8, "r²SCAN": 3.665, "LDA": 2.637, "PBE0": 4.009, "ωB97M-V": 4.229, "Hartree–Fock": 6.066, "MP2": 3.583, "CCSD(T)": 3.964, "ZBL": 11.99, "Kr–C": 7.214, "Molière": 8.345}, {"distance_Å": 2.0, "r²SCAN": 0.441, "LDA": -0.445, "PBE0": 0.716, "ωB97M-V": 0.94, "Hartree–Fock": 2.0, "MP2": 0.407, "CCSD(T)": 0.681, "ZBL": 6.716, "Kr–C": 3.407, "Molière": 3.749}, {"distance_Å": 2.2, "r²SCAN": -1.343, "LDA": -1.881, "PBE0": -1.134, "ωB97M-V": -0.878, "Hartree–Fock": 0.002, "MP2": -1.233, "CCSD(T)": -1.031, "ZBL": 3.88, "Kr–C": 1.626, "Molière": 1.701}, {"distance_Å": 2.4, "r²SCAN": -2.096, "LDA": -2.557, "PBE0": -1.916, "ωB97M-V": -1.643, "Hartree–Fock": -0.899, "MP2": -1.951, "CCSD(T)": -1.8, "ZBL": 2.296, "Kr–C": 0.783, "Molière": 0.778}], "closest_approach": {"about": "The turning point of a head-on collision with that energy in the centre-of-mass frame, by interpolating each method's energies.", "values": [{"energy_eV": 1, "distance_Å": {"r²SCAN": 1.955, "LDA": 1.887, "PBE0": 1.977, "ωB97M-V": 1.995, "Hartree–Fock": 2.081, "MP2": 1.95, "CCSD(T)": 1.973, "ZBL": 2.731, "Kr–C": 2.333, "Molière": 2.336}, "formulas'_errors_in_%_of_r²SCAN's_distance": {"ZBL": 39.7, "Kr–C": 19.3, "Molière": 19.5}, "of_the_methods_but_Hartree–Fock": {"spread_in_%_of_r²SCAN's_distance": 5.5, "against_ZBL": "all stop the atoms closer together"}}, {"energy_eV": 3, "distance_Å": {"r²SCAN": 1.831, "LDA": 1.784, "PBE0": 1.848, "ωB97M-V": 1.859, "Hartree–Fock": 1.937, "MP2": 1.827, "CCSD(T)": 1.845, "ZBL": 2.297, "Kr–C": 2.034, "Molière": 2.056}, "formulas'_errors_in_%_of_r²SCAN's_distance": {"ZBL": 25.5, "Kr–C": 11.1, "Molière": 12.3}, "of_the_methods_but_Hartree–Fock": {"spread_in_%_of_r²SCAN's_distance": 4.1, "against_ZBL": "all stop the atoms closer together"}}, {"energy_eV": 10, "distance_Å": {"r²SCAN": 1.619, "LDA": 1.595, "PBE0": 1.627, "ωB97M-V": 1.632, "Hartree–Fock": 1.679, "MP2": 1.618, "CCSD(T)": 1.626, "ZBL": 1.861, "Kr–C": 1.714, "Molière": 1.755}, "formulas'_errors_in_%_of_r²SCAN's_distance": {"ZBL": 15.0, "Kr–C": 5.9, "Molière": 8.4}, "of_the_methods_but_Hartree–Fock": {"spread_in_%_of_r²SCAN's_distance": 2.3, "against_ZBL": "all stop the atoms closer together"}}, {"energy_eV": 30, "distance_Å": {"r²SCAN": 1.38, "LDA": 1.369, "PBE0": 1.383, "ωB97M-V": 1.385, "Hartree–Fock": 1.401, "MP2": 1.378, "CCSD(T)": 1.382, "ZBL": 1.509, "Kr–C": 1.43, "Molière": 1.487}, "formulas'_errors_in_%_of_r²SCAN's_distance": {"ZBL": 9.3, "Kr–C": 3.7, "Molière": 7.8}, "of_the_methods_but_Hartree–Fock": {"spread_in_%_of_r²SCAN's_distance": 1.2, "against_ZBL": "all stop the atoms closer together"}}, {"energy_eV": 100, "distance_Å": {"r²SCAN": 1.114, "LDA": 1.109, "PBE0": 1.115, "ωB97M-V": 1.116, "Hartree–Fock": 1.121, "MP2": 1.113, "CCSD(T)": 1.115, "ZBL": 1.172, "Kr–C": 1.133, "Molière": 1.202}, "formulas'_errors_in_%_of_r²SCAN's_distance": {"ZBL": 5.2, "Kr–C": 1.8, "Molière": 7.9}, "of_the_methods_but_Hartree–Fock": {"spread_in_%_of_r²SCAN's_distance": 0.6, "against_ZBL": "all stop the atoms closer together"}}, {"energy_eV": 300, "distance_Å": {"r²SCAN": 0.885, "LDA": 0.882, "PBE0": 0.885, "ωB97M-V": 0.886, "Hartree–Fock": 0.889, "MP2": 0.886, "CCSD(T)": 0.886, "ZBL": 0.904, "Kr–C": 0.882, "Molière": 0.952}, "formulas'_errors_in_%_of_r²SCAN's_distance": {"ZBL": 2.2, "Kr–C": -0.3, "Molière": 7.6}, "of_the_methods_but_Hartree–Fock": {"spread_in_%_of_r²SCAN's_distance": 0.5, "against_ZBL": "all stop the atoms closer together"}}, {"energy_eV": 1000, "distance_Å": {"r²SCAN": 0.639, "LDA": 0.637, "PBE0": 0.638, "ωB97M-V": 0.639, "Hartree–Fock": 0.639, "ZBL": 0.652, "Kr–C": 0.639, "Molière": 0.696}, "formulas'_errors_in_%_of_r²SCAN's_distance": {"ZBL": 2.2, "Kr–C": 0.1, "Molière": 9.0}, "of_the_methods_but_Hartree–Fock": {"spread_in_%_of_r²SCAN's_distance": 0.2, "against_ZBL": "all stop the atoms closer together"}}, {"energy_eV": 3000, "distance_Å": {"r²SCAN": 0.459, "LDA": 0.4584, "PBE0": 0.4589, "ωB97M-V": 0.459, "Hartree–Fock": 0.4593, "ZBL": 0.4613, "Kr–C": 0.4538, "Molière": 0.486}, "formulas'_errors_in_%_of_r²SCAN's_distance": {"ZBL": 0.5, "Kr–C": -1.1, "Molière": 5.9}, "of_the_methods_but_Hartree–Fock": {"spread_in_%_of_r²SCAN's_distance": 0.1, "against_ZBL": "all stop the atoms closer together"}}]}, "momentum_transfer_cross_section": {"about": "The classical scattering integral of 1 − cos θ over the impact area, at that energy in the centre-of-mass frame, by our own quadrature. A calculated curve counts only where it's positive, so the pair's attraction is left out. The nuclear stopping is the energy that the moving atom loses to one at rest, integrated over the impact area, and so is that area times half its loss in a head-on collision. It's for the elements' mean masses, and leaves out electronic stopping.", "values": [{"energy_eV": 100, "area_Å²": {"r²SCAN": 4.46, "LDA": 4.42, "PBE0": 4.47, "ωB97M-V": 4.48, "Hartree–Fock": 4.53, "MP2": 4.45, "CCSD(T)": 4.47, "ZBL": 5.02, "Kr–C": 4.66, "Molière": 5.16}, "formulas'_errors_in_%_of_r²SCAN's_area": {"ZBL": 12.5, "Kr–C": 4.3, "Molière": 15.6}, "nuclear_stopping": {"Ga on Sn": {"energy_in_the_laboratory_eV": 159, "eV_Å²": {"r²SCAN": 330.0, "ZBL": 371.0}}, "Sn on Ga": {"energy_in_the_laboratory_eV": 270, "eV_Å²": {"r²SCAN": 562.0, "ZBL": 632.0}}}}, {"energy_eV": 300, "area_Å²": {"r²SCAN": 2.89, "LDA": 2.87, "PBE0": 2.89, "ωB97M-V": 2.89, "Hartree–Fock": 2.91, "MP2": 2.89, "CCSD(T)": 2.89, "ZBL": 3.06, "Kr–C": 2.91, "Molière": 3.34}, "formulas'_errors_in_%_of_r²SCAN's_area": {"ZBL": 6.1, "Kr–C": 0.7, "Molière": 15.8}, "nuclear_stopping": {"Ga on Sn": {"energy_in_the_laboratory_eV": 476, "eV_Å²": {"r²SCAN": 641.0, "ZBL": 680.0}}, "Sn on Ga": {"energy_in_the_laboratory_eV": 811, "eV_Å²": {"r²SCAN": 1090.0, "ZBL": 1160.0}}}}, {"energy_eV": 1000, "area_Å²": {"r²SCAN": 1.6, "LDA": 1.59, "PBE0": 1.6, "ωB97M-V": 1.6, "Hartree–Fock": 1.6, "ZBL": 1.65, "Kr–C": 1.59, "Molière": 1.88}, "formulas'_errors_in_%_of_r²SCAN's_area": {"ZBL": 3.5, "Kr–C": -0.8, "Molière": 17.5}, "nuclear_stopping": {"Ga on Sn": {"energy_in_the_laboratory_eV": 1587, "eV_Å²": {"r²SCAN": 1180.0, "ZBL": 1220.0}}, "Sn on Ga": {"energy_in_the_laboratory_eV": 2703, "eV_Å²": {"r²SCAN": 2010.0, "ZBL": 2080.0}}}}, {"energy_eV": 3000, "area_Å²": {"r²SCAN": 0.839, "LDA": 0.837, "PBE0": 0.838, "ωB97M-V": 0.839, "Hartree–Fock": 0.84, "ZBL": 0.862, "Kr–C": 0.832, "Molière": 0.977}, "formulas'_errors_in_%_of_r²SCAN's_area": {"ZBL": 2.8, "Kr–C": -0.8, "Molière": 16.5}, "nuclear_stopping": {"Ga on Sn": {"energy_in_the_laboratory_eV": 4762, "eV_Å²": {"r²SCAN": 1860.0, "ZBL": 1910.0}}, "Sn on Ga": {"energy_in_the_laboratory_eV": 8108, "eV_Å²": {"r²SCAN": 3170.0, "ZBL": 3260.0}}}}]}, "electronic_states": {"about": "In r²SCAN. The screening is the energy as a share of the bare nuclei's repulsion. The spin is the excess of electrons with one spin over those with the other, or 2S. Where S² is well over S(S + 1), the determinant mixes several spin states, and its spin needn't be the true ground state's. Other methods' spins are given where their lowest configuration's differs. A dipole is positive if the second atom's end is. The next configuration's energy is over the lowest's, and is given only where one that was run lies within 1 eV. It has to differ in its numbers of σ, π, δ or φ electrons, or of doubly filled orbitals.", "values": [{"distance_Å": 0.3, "screening": 0.127, "electrons": "30 σ, 36 π, 12 δ, 3 φ", "spin": 1, "S²": 0.75, "highest_filled_level_eV": -4.54, "dipole_D": -1.16, "starts_tried": 8}, {"distance_Å": 0.35, "screening": 0.0998, "electrons": "31 σ, 36 π, 12 δ, 2 φ", "spin": 1, "S²": 1.75, "highest_filled_level_eV": -2.78, "dipole_D": -1.23, "spin_in_other_methods": {"LDA": 3, "PBE0": 3, "ωB97M-V": 3, "Hartree–Fock": 3}, "next_configuration_eV": 0.86, "starts_tried": 18}, {"distance_Å": 0.4, "screening": 0.0803, "electrons": "32 σ, 36 π, 12 δ, 1 φ", "spin": 1, "S²": 0.75, "highest_filled_level_eV": -4.94, "dipole_D": -1.91, "starts_tried": 12}, {"distance_Å": 0.45, "screening": 0.0643, "electrons": "32 σ, 36 π, 13 δ", "spin": 1, "S²": 0.76, "highest_filled_level_eV": -1.04, "dipole_D": -0.31, "next_configuration_eV": 0.63, "starts_tried": 11}, {"distance_Å": 0.5, "screening": 0.0508, "electrons": "33 σ, 36 π, 12 δ", "spin": 1, "S²": 0.75, "highest_filled_level_eV": -2.37, "dipole_D": -1.75, "next_configuration_eV": 0.79, "starts_tried": 9}, {"distance_Å": 0.6, "screening": 0.0332, "electrons": "33 σ, 36 π, 12 δ", "spin": 1, "S²": 0.76, "highest_filled_level_eV": -2.36, "dipole_D": -2.46, "starts_tried": 8}, {"distance_Å": 0.7, "screening": 0.0229, "electrons": "33 σ, 36 π, 12 δ", "spin": 1, "S²": 0.75, "highest_filled_level_eV": -1.77, "dipole_D": -4.14, "starts_tried": 8}, {"distance_Å": 0.8, "screening": 0.0161, "electrons": "33 σ, 36 π, 12 δ", "spin": 1, "S²": 0.75, "highest_filled_level_eV": -3.55, "dipole_D": -1.47, "starts_tried": 6}, {"distance_Å": 0.9, "screening": 0.0112, "electrons": "33 σ, 36 π, 12 δ", "spin": 1, "S²": 0.76, "highest_filled_level_eV": -6.9, "dipole_D": -0.41, "starts_tried": 6}, {"distance_Å": 1.0, "screening": 0.0077, "electrons": "33 σ, 36 π, 12 δ", "spin": 1, "S²": 0.76, "highest_filled_level_eV": -6.45, "dipole_D": 0.01, "next_configuration_eV": 0.34, "starts_tried": 6}, {"distance_Å": 1.1, "screening": 0.00525, "electrons": "34 σ, 35 π, 12 δ", "spin": 1, "S²": 0.76, "highest_filled_level_eV": -6.32, "dipole_D": 0.02, "next_configuration_eV": 0.31, "starts_tried": 6}, {"distance_Å": 1.2, "screening": 0.00361, "electrons": "34 σ, 35 π, 12 δ", "spin": 1, "S²": 0.76, "highest_filled_level_eV": -6.0, "dipole_D": 0.02, "next_configuration_eV": 0.79, "starts_tried": 6}, {"distance_Å": 1.3, "screening": 0.00249, "electrons": "34 σ, 35 π, 12 δ", "spin": 1, "S²": 0.76, "highest_filled_level_eV": -5.75, "dipole_D": -0.04, "starts_tried": 6}, {"distance_Å": 1.4, "screening": 0.00172, "electrons": "34 σ, 35 π, 12 δ", "spin": 1, "S²": 0.76, "highest_filled_level_eV": -5.53, "dipole_D": -0.11, "starts_tried": 9}, {"distance_Å": 1.5, "screening": 0.00118, "electrons": "34 σ, 35 π, 12 δ", "spin": 1, "S²": 0.76, "highest_filled_level_eV": -5.34, "dipole_D": -0.19, "starts_tried": 10}, {"distance_Å": 1.6, "screening": 0.000785, "electrons": "34 σ, 35 π, 12 δ", "spin": 1, "S²": 0.76, "highest_filled_level_eV": -5.17, "dipole_D": -0.26, "starts_tried": 10}, {"distance_Å": 1.8, "screening": 0.000296, "electrons": "34 σ, 35 π, 12 δ", "spin": 1, "S²": 0.76, "highest_filled_level_eV": -4.86, "dipole_D": -0.39, "next_configuration_eV": 0.71, "starts_tried": 13}, {"distance_Å": 2.0, "screening": 3.96e-05, "electrons": "34 σ, 35 π, 12 δ", "spin": 1, "S²": 0.76, "highest_filled_level_eV": -4.59, "dipole_D": -0.5, "spin_in_other_methods": {"PBE0": 3, "Hartree–Fock": 3}, "next_configuration_eV": 0.03, "starts_tried": 14}, {"distance_Å": 2.2, "screening": -0.000132, "electrons": "35 σ, 34 π, 12 δ", "spin": 3, "S²": 3.75, "highest_filled_level_eV": -4.68, "dipole_D": -0.05, "next_configuration_eV": 0.49, "starts_tried": 15}, {"distance_Å": 2.4, "screening": -0.000225, "electrons": "35 σ, 34 π, 12 δ", "spin": 3, "S²": 3.76, "highest_filled_level_eV": -4.82, "dipole_D": -0.32, "next_configuration_eV": 0.87, "starts_tried": 14}]}, "convergence_with_the_basis": [{"distance_Å": 0.45, "r²SCAN_eV": {"double_zeta": 3229.4, "triple_zeta": 3190.3, "quadruple_zeta": 3182.3}, "triple_over_quadruple_in_%": 0.3}, {"distance_Å": 0.9, "r²SCAN_eV": {"double_zeta": 282.4, "triple_zeta": 279.0, "quadruple_zeta": 278.2}, "triple_over_quadruple_in_%": 0.3}, {"distance_Å": 1.4, "r²SCAN_eV": {"double_zeta": 27.68, "triple_zeta": 27.41, "quadruple_zeta": 27.26}, "triple_over_quadruple_in_%": 0.6}, {"distance_Å": 1.8, "r²SCAN_eV": {"double_zeta": 3.753, "triple_zeta": 3.665, "quadruple_zeta": 3.621}, "triple_over_quadruple_in_%": 1.2}], "against_VASP": {"about": "How close VASP's PAW files can come. These are other runs than those above: r²SCAN without spin and with Fermi smearing of 0.3 eV, for the pair and its atoms, so that both codes treat spin and occupations alike. The values are free energies. VASP had its PBE-made files, a cubic box of 11 Å and the stated cutoff. Its error is against PySCF with all electrons, and includes those of its frozen cores, its overlapping spheres, its cutoff and its box, and that of PySCF's basis. The box's reached 3.5% in tests with Cs, at 3 eV. VASP's error is given as a percentage only where the all-electron repulsion is over 3 eV. A null is a run that didn't converge or finish, as VASP's may not where its spheres overlap far.", "values": [{"distance_Å": 1.0, "all_electrons_eV": 171.8, "VASP_eV": {"Ga and Sn at 400 eV": 68.55, "Ga_d and Sn_d at 400 eV": 85.18, "Ga_sv_GW and Sn_sv_GW at 900 eV": 168.3}, "error_in_%": {"Ga and Sn at 400 eV": -60.1, "Ga_d and Sn_d at 400 eV": -50.4, "Ga_sv_GW and Sn_sv_GW at 900 eV": -2.1}}, {"distance_Å": 1.1, "all_electrons_eV": 106.6, "VASP_eV": {"Ga and Sn at 400 eV": 53.58, "Ga_d and Sn_d at 400 eV": 55.38, "Ga_sv_GW and Sn_sv_GW at 900 eV": 101.2}, "error_in_%": {"Ga and Sn at 400 eV": -49.7, "Ga_d and Sn_d at 400 eV": -48.0, "Ga_sv_GW and Sn_sv_GW at 900 eV": -5.0}}, {"distance_Å": 1.2, "all_electrons_eV": 67.09, "VASP_eV": {"Ga and Sn at 400 eV": 41.15, "Ga_d and Sn_d at 400 eV": 39.41, "Ga_sv_GW and Sn_sv_GW at 900 eV": 64.42}, "error_in_%": {"Ga and Sn at 400 eV": -38.7, "Ga_d and Sn_d at 400 eV": -41.3, "Ga_sv_GW and Sn_sv_GW at 900 eV": -4.0}}, {"distance_Å": 1.3, "all_electrons_eV": 42.78, "VASP_eV": {"Ga and Sn at 400 eV": 30.87, "Ga_d and Sn_d at 400 eV": 29.55, "Ga_sv_GW and Sn_sv_GW at 900 eV": 42.0}, "error_in_%": {"Ga and Sn at 400 eV": -27.8, "Ga_d and Sn_d at 400 eV": -30.9, "Ga_sv_GW and Sn_sv_GW at 900 eV": -1.8}}, {"distance_Å": 1.4, "all_electrons_eV": 27.42, "VASP_eV": {"Ga and Sn at 400 eV": 22.46, "Ga_d and Sn_d at 400 eV": 22.16, "Ga_sv_GW and Sn_sv_GW at 900 eV": 27.28}, "error_in_%": {"Ga and Sn at 400 eV": -18.1, "Ga_d and Sn_d at 400 eV": -19.2, "Ga_sv_GW and Sn_sv_GW at 900 eV": -0.5}}, {"distance_Å": 1.5, "all_electrons_eV": 17.5, "VASP_eV": {"Ga and Sn at 400 eV": 15.71, "Ga_d and Sn_d at 400 eV": 16.0, "Ga_sv_GW and Sn_sv_GW at 900 eV": 17.47}, "error_in_%": {"Ga and Sn at 400 eV": -10.2, "Ga_d and Sn_d at 400 eV": -8.5, "Ga_sv_GW and Sn_sv_GW at 900 eV": -0.1}}, {"distance_Å": 1.6, "all_electrons_eV": 10.96, "VASP_eV": {"Ga and Sn at 400 eV": 10.45, "Ga_d and Sn_d at 400 eV": 10.91, "Ga_sv_GW and Sn_sv_GW at 900 eV": 10.95}, "error_in_%": {"Ga and Sn at 400 eV": -4.7, "Ga_d and Sn_d at 400 eV": -0.4, "Ga_sv_GW and Sn_sv_GW at 900 eV": 0.0}}, {"distance_Å": 1.8, "all_electrons_eV": 3.663, "VASP_eV": {"Ga and Sn at 400 eV": 3.635, "Ga_d and Sn_d at 400 eV": 3.94, "Ga_sv_GW and Sn_sv_GW at 900 eV": 3.643}, "error_in_%": {"Ga and Sn at 400 eV": -0.8, "Ga_d and Sn_d at 400 eV": 7.6, "Ga_sv_GW and Sn_sv_GW at 900 eV": -0.6}}, {"distance_Å": 2.0, "all_electrons_eV": 0.376, "VASP_eV": {"Ga and Sn at 400 eV": 0.325, "Ga_d and Sn_d at 400 eV": 0.425, "Ga_sv_GW and Sn_sv_GW at 900 eV": 0.357}}, {"distance_Å": 2.2, "all_electrons_eV": -1.089, "VASP_eV": {"Ga and Sn at 400 eV": -1.125, "Ga_d and Sn_d at 400 eV": -1.091, "Ga_sv_GW and Sn_sv_GW at 900 eV": -1.102}}]}, "run_times": ["a free atom's levels in PySCF, in r²SCAN and then Hartree–Fock, to choose its frozen core, 2 runs (1 atoms): 3 to 9 s each on 16 vCPUs (AMD EPYC).", "all-electron runs of a free atom in PySCF: a search of its configurations in r²SCAN, and then LDA, PBE0, ωB97M-V, Hartree–Fock, MP2 and CCSD(T), 2 runs (1 atoms): 23 to 31 s each on 16 vCPUs (AMD EPYC).", "all-electron runs of the pair at each distance in PySCF: a search of its configurations in r²SCAN, and then LDA, PBE0, ωB97M-V, Hartree–Fock, MP2 and CCSD(T) (2 atoms): 1,608 s on 32 vCPUs (AMD EPYC).", "a search of the pair's configurations, in all-electron Hartree–Fock in PySCF (2 atoms): 996 s on 16 vCPUs (AMD EPYC).", "all-electron r²SCAN single points without spin in PySCF, of the pair and its atoms (2 atoms): 176 s on 16 vCPUs (AMD EPYC)."]}